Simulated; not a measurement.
{"formula": "SbF3", "space_group": "P2_12_12_1", "property": "relaxed structure and formation energy", "method": {"name": "r²SCAN", "program": "our DFT code", "known_error": "On layered and molecular crystals in our tests, it missed measured formation enthalpies by 0.09 eV per atom on average, and without dispersion forces made volumes 4% too large. Its competing phases and elements may have used any of our builds. Put on one zero, their energies agreed within 0.13 meV per atom in nine of ten, but about one magnetic run in fifty ended in another state."}, "notes": ["The values with spin–orbit coupling rest on a further run, with no atom moved. All the others leave it out. In our tests on six compounds, our DFT code and VASP differed by 0.01 eV per atom on average in the coupling's effect on the formation energy.", "The hull is built from a list of measured and predicted phases of these elements, in the same method. Most of those were relaxed by a learned potential and then loosely by DFT, which in a few left the potential's cell as it was.", "A label such as F1 counts that element's sites, in the structure's order.", "The formation energy is relative to rhombohedral Sb and F₂ molecules.", "The gap of a halide in r²SCAN is typically 25 to 35% too narrow, by our tests."], "structure": {"cell": {"a": 4.503, "b": 7.565, "c": 7.622}, "sites": [["Sb", "4a", 0.1063, 0.236, 0.2426], ["F", "4a", 0.1439, 0.8394, 0.0761], ["F", "4a", 0.1904, 0.4964, 0.1889], ["F", "4a", 0.2641, 0.229, 0.91]], "relaxed_in": "r²SCAN", "before_relaxation": {"source": "a calculated one from the Open Quantum Materials Database", "space_group": "P2_12_12_1", "cell": {"a": 4.077, "b": 7.159, "c": 7.193}, "sites": [["Sb", "4a", 0.1374, 0.221, 0.2458], ["F", "4a", 0.1679, 0.8582, 0.0742], ["F", "4a", 0.2317, 0.5049, 0.1841], ["F", "4a", 0.2432, 0.2153, 0.9126]]}}, "values": {"formation_energy_eV_per_atom": -2.477, "energy_above_hull_meV_per_atom": 5, "cohesive_energy_eV_per_atom": 3.77, "band_gap_eV": 5.24, "gap_is_direct": false, "least_direct_gap_eV": 5.27, "density_g_per_cm3": 4.57, "volume_Å3_per_atom": 16.23, "magnetic_order": "none", "formation_energy_with_spin_orbit_eV_per_atom": -2.465, "band_gap_with_spin_orbit_eV": 5.18, "least_direct_gap_with_spin_orbit_eV": 5.21, "dimensions_of_bonding": 1, "is_polar": false, "nearest_neighbours_Å": {"Sb–F": 1.95}, "neighbours": {"Sb": "5 F (3 at 1.95 to 2.05, 1 at 2.31 and 1 at 2.63 Å) [1 more F at 2.84 Å]", "F1": "1 Sb at 1.95 Å", "F2": "2 Sb at 2.05 and 2.31 Å (127° apart)", "F3": "2 Sb at 1.95 and 2.63 Å (142° apart)"}, "shortest_distances_of_other_pairs_Å": {"Sb–Sb": 3.9}, "lowest_mixture_of_other_formulas": [{"formula": "Sb2F7", "space_group": "P2_1/m", "share_of_atoms": 0.964, "formation_energy_eV_per_atom": -2.489, "structure_is_from": "the Materials Project"}, {"formula": "Sb", "share_of_atoms": 0.036}], "energy_above_that_mixture_meV_per_atom": -76}, "measured": ["Measured on SbF3 (Ama2): cohesive energy 352 kcal/mol, or 3.82 eV per atom (298 K).", "Measured on SbF3 (Ama2): cohesive energy 352 kcal/mol (298 K).", "Measured on SbF3 (Ama2): cohesive energy 3.66 eV per atom (heats of formation).", "Measured on SbF3 (orthorhombic, Ama2): density 4.379 g/cm³ (294 K).", "Measured on SbF3 (Ama2): density 4.38 g/cm³.", "Measured on SbF3 (Ama2): density 4.42 g/cm³ (single crystal, X-ray density, X-ray diffraction).", "Measured on SbF3 (orthorhombic, Ama2): formation enthalpy -915.5 kJ/mol (298 K).", "Measured on SbF3 (Ama2): formation enthalpy -916 kJ/mol (298 K).", "Measured on SbF3 (Ama2): optical gap 4.3 eV (UV-vis-NIR absorption edge).", "Measured on SbF3 (Ama2): volume 16.76 Å³/atom (diffraction)."], "notes_on_the_results": {"notes": ["DFT reaches this structure both by itself and after a learned potential has taken the relaxation's first steps. No distortion of lower symmetry was looked for, except any that an order of spins or orbitals brings, so the crystal may be unstable against one.", "Through its 5 F, Sb shares corners with 4 Sb (Sb–F–Sb 127 to 142°).", "The strongest bonds, judged by their lengths, form chains, and the shortest contact between those is Sb–F at 2.63 Å.", "The crystal lies 5 meV per atom above another structure of this formula, a measured one (COD 1527327) in space group Ama2, made of separate SbF₃ molecules. That structure has a formation energy of −2.482 eV per atom and 16.4 Å³ per atom, and is listed with 8 atoms in its primitive cell. On its own mesh of k-points, that structure's gap is 5.1 eV in r²SCAN.", "No moments survive from a start with parallel spins.", "The band gap is indirect, from the zone-boundary point k = (0.5, 0, 0.5) to Γ. The least direct gap lies at Γ. Here k is in the reciprocal axes of the conventional cell."]}, "run_times": {"relaxation_and_ground_state": ["The learned potential PET-MAD, first guess at the structure, which DFT may not use (16 atoms): 21 s on 4 vCPUs (AMD EPYC).", "Our DFT code, r²SCAN single point, 3 runs (16 atoms): from 9 s (24 k-points) to 30 s (54 k-points, spin-polarised) on 4 vCPUs, summing to 54 s.", "Our DFT code, r²SCAN relaxation, 3 runs (16 atoms): from 20 s (45 k-points, 7 steps) to 31 s (45 k-points, 11 steps) on 4 vCPUs (AMD EPYC), summing to 71 s.", "Our DFT code, r²SCAN relaxation (16 atoms, 160 k-points, 2 steps): 9 s on 16 vCPUs (Intel Xeon).", "Our DFT code, r²SCAN single point with band energies (16 atoms, 45 k-points, bands at 49 k-points): 8 s on 16 vCPUs (AMD EPYC).", "Our DFT code, r²SCAN single point with band energies (16 atoms, 45 k-points, bands at 18 k-points): 10 s on 4 vCPUs (AMD EPYC).", "Our DFT code, r²SCAN+SOC single point with band energies (16 atoms, 24 k-points, bands at 13 k-points): 14 s on 16 vCPUs (AMD EPYC).", "Together these used 19 vCPU-minutes."]}}